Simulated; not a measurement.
{"formula": "Ni2W(CN)8", "space_group": "I4/mcm", "property": "Seebeck coefficient against doping and temperature", "of": {"carriers": "electrons"}, "method": {"name": "Boltzmann equation at a constant relaxation time, on r²SCAN's bands with spin–orbit coupling", "program": "The DFT code and BoltzTraP2 26.3.1", "known_error": "In our only tests with gaps over 1 eV in r²SCAN, on three oxides and TiCoSb, whose gaps reach 2.2 eV, it fell short of all 14 measured coefficients, typically by a third. Our checks add no k-points between the lines that a note describes, so a value can occasionally be off by several times what they show, above all where many bands cross near an edge, as in a supercell."}, "notes": ["Each mass is that of one parabolic band with as many electrons and the same conductivity or Seebeck coefficient. Those are of the electrons alone, and count the undoped crystal's own among them.", "The values without an axis are for grains of all orientations side by side.", "While one sign of carrier conducts, the coefficient depends on how the relaxation time changes with energy, and not on its length. The second set of values has scattering in proportion to the density of states, which in doped crystals missed measurements by more, nearly always falling short, and sometimes had the wrong sign.", "The highest power factor is sought among the dopings of 10¹⁷ to 10²¹ per cm³ that give the coefficient the carriers' own sign, and leave the Fermi level within 0.5 eV of the gap.", "Doping only moves the Fermi level in the static crystal's bands, which is crude at 10²¹ per cm³. Phonon drag and polarons are left out, and whether the crystal can be so doped or so heated isn't calculated.", "The remaining notes are on the crystal's structure and ground state.", "The gap in r²SCAN is typically 20 to 30% too narrow, by our tests."], "caution": "Some of these results are doubtful; see the notes after them.", "structure": {"cell": {"a": 10.865, "c": 12.64}, "sites": [["Ni", "8h", 0.1852, 0.6852, 0], ["W", "4a", 0, 0, 0.25], ["C", "32m", 0.0658, 0.1492, 0.3452], ["N", "32m", 0.1061, 0.2252, 0.3992]], "relaxed_in": "r²SCAN", "starting_structure": "a measured one from the Crystallography Open Database"}, "values": {"net_doping_per_cm3": [1e+18, 1e+19, 1e+20, 1e+21], "seebeck_coefficient_microvolt_per_K": {"300 K": [-598, -401, -212, -68], "600 K": [-696, -498, -302, -119], "900 K": [-456, -537, -343, -147]}, "seebeck_coefficient_with_scattering_by_density_of_states_microvolt_per_K": {"300 K": [-534, -337, -146, 9], "600 K": [-631, -432, -236, -50], "900 K": [-260, -480, -289, -95]}, "seebeck_coefficient_by_axis_microvolt_per_K": {"a": {"300 K": [-600, -402, -212, -66], "600 K": [-694, -496, -300, -115], "900 K": [-522, -534, -339, -142]}, "c": {"300 K": [-597, -399, -211, -70], "600 K": [-699, -501, -306, -125], "900 K": [-379, -540, -348, -154]}}, "conductivity_over_relaxation_time_1e18_per_ohm_m_s": {"300 K": [0.0097, 0.096, 0.9, 5.3], "600 K": [0.0051, 0.051, 0.49, 3.5], "900 K": [0.0042, 0.031, 0.3, 2.4]}, "conductivity_over_relaxation_time_by_axis_1e18_per_ohm_m_s": {"a": {"300 K": [0.0083, 0.082, 0.77, 4.6], "600 K": [0.0044, 0.044, 0.42, 3.0], "900 K": [0.0033, 0.026, 0.26, 2.0]}, "c": {"300 K": [0.012, 0.12, 1.1, 6.7], "600 K": [0.0066, 0.066, 0.63, 4.5], "900 K": [0.0058, 0.041, 0.4, 3.2]}}, "undoped_seebeck_coefficient_microvolt_per_K": {"600 K": 371, "900 K": 280}, "undoped_seebeck_coefficient_with_scattering_by_density_of_states_microvolt_per_K": {"600 K": 604, "900 K": 433}, "undoped_seebeck_coefficient_by_axis_microvolt_per_K": {"a": {"600 K": 230, "900 K": 151}, "c": {"600 K": 505, "900 K": 388}}, "undoped_conductivity_over_relaxation_time_1e18_per_ohm_m_s": {"600 K": 5.2e-05, "900 K": 0.0034}, "undoped_conductivity_over_relaxation_time_by_axis_1e18_per_ohm_m_s": {"a": {"600 K": 3.8e-05, "900 K": 0.0023}, "c": {"600 K": 8e-05, "900 K": 0.0056}}, "undoped_carriers_of_each_sign_per_cm3": {"600 K": 3300000000000000.0, "900 K": 3.3e+17}, "fermi_level_above_the_conduction_band_bottom_eV": {"300 K": [-0.12, -0.06, 0.01, 0.1], "600 K": [-0.31, -0.19, -0.07, 0.07], "900 K": [-0.53, -0.36, -0.18, 0.02]}, "conductivity_mass_in_electron_masses": {"300 K": [2.9, 2.9, 3.1, 5.3], "600 K": [5.5, 5.5, 5.8, 8.1], "900 K": [9.0, 9.0, 9.3, 12]}, "seebeck_mass_in_electron_masses": {"300 K": [2.3, 2.3, 2.3, 2.3], "600 K": [2.4, 2.4, 2.4, 2.2], "900 K": [2.2, 2.2, 2.2, 2.0]}, "highest_power_factor_over_relaxation_time_1e10_W_per_m_K2_s": {"300 K": 4.3, "600 K": 6.2, "900 K": 5.8}, "doping_at_that_power_factor_per_cm3": {"300 K": 2e+20, "600 K": 4e+20, "900 K": 6e+20}, "seebeck_coefficient_at_that_power_factor_microvolt_per_K": {"300 K": -161, "600 K": -186, "900 K": -196}, "gap_of_these_bands_eV": 1.18}, "ground_state": {"method": "r²SCAN", "program": "dft", "energy_above_hull_meV_per_atom": 420, "magnetic_order": "none"}, "notes_on_the_results": {"notes": ["The undoped crystal's own electrons and holes change the coefficient by 10 μV/K or more up to 10¹⁸ per cm³ at 900 K, and the second set's often at heavier doping and lower temperature too. Those values hang on the gap, and on giving electrons and holes the same relaxation time. r²SCAN usually makes a gap too narrow.", "The bands have a gap of 1.18 eV, against a gap of 1.18 eV without spin–orbit coupling.", "Within 0.3 eV of their bottom, the conduction bands have minima at Γ (one valley), at the zone-boundary point k = (0.5, 0.5, 0) (one valley, 0.15 eV higher), at the zone-boundary point k = (0.5, 0, 0.5) (4 valleys, 0.17 eV higher), at Γ (one valley, 0.18 eV higher) and further off at other points. Here k is in the reciprocal axes of the conventional cell. Valleys with a barrier of under 15 meV between them count as one. Where two bands cross, the interpolation can make the crossing look like a valley.", "The sums count the calculated bands' states within 1.2 eV of the band edges, with BoltzTraP2's limit on the Fermi function's argument (fd._FD_XMAX) set to 60. For the second set, our script finds the mean squared velocity at each energy in bins of 0.005 meV, on up to eight randomly shifted k-meshes.", "BoltzTraP2 interpolated the bands from 285 k-points that symmetry leaves distinct, and misses further points near the edges by about 1 meV. The crystal's lattice planes lie up to 8.2 Å apart, so each k-point near a band edge was put on a line of 16 across the zone, at right angles to those planes. As a check, the sums were repeated with lines of half as many, with other random shifts. That changes the given tables of Seebeck coefficients and conductivities by 1% or less, with a coefficient's size taken as at least 86 μV/K and at most 500.", "The undoped values hang on the gap, and the coefficient above all on the assumption that electrons and holes have the same relaxation time. At 600 K they hold only for a perfect crystal, since a real one's defects can outnumber so few carriers. At 300 K so few carriers cross the gap that they aren't given."]}, "run_times": {"this_property": ["r²SCAN+SOC single point with band energies, 2 runs (38 atoms, 16 k-points): 28 s (bands at 12 k-points) and 48 s (bands at 32 k-points) on 16 vCPUs (AMD EPYC).", "r²SCAN+SOC single point with band energies, 2 runs (38 atoms, 16 k-points): 3.3 min (bands at 135 k-points) and 3.5 min (bands at 136 k-points) on 16 vCPUs (Intel Xeon).", "BoltzTraP2, band interpolation and Boltzmann transport, 2 runs (38 atoms, 12 bands): 7 s (285 irreducible k-points) and 7 s (141 irreducible k-points) on 4 vCPUs (AMD EPYC).", "BoltzTraP2, band interpolation and search for valleys (38 atoms, 12 bands, 20 irreducible k-points): 2 s on 4 vCPUs (AMD EPYC).", "Together these used 2.2 vCPU-hours."]}}